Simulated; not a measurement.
{"formula": "FrIrO3", "space_group": "P6_3/mmc", "property": "electric field gradients and quadrupole couplings", "method": {"name": "r²SCAN", "program": "dft", "known_error": "In our tests on 74 crystals, 83 quadrupole couplings of various elements lay typically 10% from the measured ones, and within 25% four times in five, though small ones can be far off."}, "notes": ["Spin–orbit coupling is left out, which can move the gradients at and beside Ir. In our tests it moved some heavy elements' by next to nothing, and Bi's in Bi₂Se₃ by over half.", "The remaining notes are on the crystal's structure and ground state.", "Nearly all the compounds of Fr from which the hull is built are copies of like elements' compounds, so a missing competing phase is likelier than usual."], "caution": "Some of these results are doubtful; see the notes after them.", "values": {"sites": null}, "structure": {"cell": {"a": 6.533, "c": 5.125}, "sites": [["Fr", "2c", "1/3", "2/3", 0.25], ["Ir", "2a", 0, 0, 0], ["O", "6h", 0.8673, 0.7346, 0.25]], "relaxed_in": "r²SCAN", "starting_structure": "a guess, made by putting other elements into another crystal's structure, with its cell estimated from like compounds, by learned potentials and a fit to DFT's volumes"}, "ground_state": {"method": "r²SCAN", "program": "dft", "energy_above_hull_meV_per_atom": 0, "magnetic_order": "none"}, "notes_on_the_results": {"notes": ["The gradients are for atoms at rest. Vzz is the tensor's principal value of largest size, in 10²¹ V/m², and η its asymmetry. C_Q is the size of eQVzz/h, for ¹⁹¹Ir, which has spin 3/2 and Q = +816 mb (Stone, IAEA, INDC(NDS)-0833, 2021). None is given as a value, since a gradient at Ir didn't settle.", "The gradient at Ir didn't settle, since its Vzz of about +0.32 changes by 0.39 on a coarser mesh of k-points.", "Vzz at other sites: Fr +8.71, O −5.98.", "At another element's site that isn't called unsure, a coarser mesh of k-points may change the gradient by up to a quarter, or by 0.04 × 10²¹ V/m² where it is small."]}, "run_times": {"this_property": ["r²SCAN single point with electric field gradients (10 atoms, 2,704 k-points, 800 eV cutoff): 29 s on 16 vCPUs (Intel Xeon).", "r²SCAN single point with electric field gradients (10 atoms, 1,300 k-points, 800 eV cutoff): 95 s on 4 vCPUs (Intel Xeon).", "Together these used 14 vCPU-minutes."]}}